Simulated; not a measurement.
{"formula": "Rb2CuInCl6", "space_group": "Fm-3m", "property": "electric field gradients and quadrupole couplings", "method": {"name": "r²SCAN+rVV10", "program": "dft", "known_error": "In our tests on 74 crystals, 83 quadrupole couplings of various elements lay typically 10% from the measured ones, and within 25% four times in five, though small ones can be far off."}, "notes": ["The gradients are for atoms at rest. Vzz is the tensor's principal value of largest size. A coupling is the size of eQVzz/h, for the isotope's tabulated quadrupole moment Q (Stone, IAEA, INDC(NDS)-0833, 2021).", "Spin–orbit coupling is left out, which can move the gradients at and beside In. In our tests it moved some heavy elements' by next to nothing, and Bi's in Bi₂Se₃ by over half.", "The remaining notes are on the crystal's structure and ground state.", "r²SCAN binds monovalent Cu in halides too weakly against divalent Cu and the metal, by 0.3 to 0.5 eV for each Cu atom in our tests against measurement. So it makes the real CuCl, CuBr and CuI unstable, and halides with less Cu too stable.", "r²SCAN+rVV10 puts Cu's and Ag's filled d levels too high, so such a compound's gap is typically 1 to 2 eV too narrow, and can close."], "structure": {"cell": {"a": 10.024}, "sites": [["Rb", "8c", 0.25, 0.25, 0.25], ["Cu", "4a", 0, 0, 0], ["In", "4b", 0.5, 0.5, 0.5], ["Cl", "24e", 0.2471, 0, 0]], "relaxed_in": "r²SCAN+rVV10", "starting_structure": "a calculated one from the Open Quantum Materials Database"}, "values": {"sites": {"Rb": {"Vzz_1e21_V_per_m2": 0.0}, "Cu": {"Vzz_1e21_V_per_m2": 0.0}, "In": {"Vzz_1e21_V_per_m2": 0.0}, "Cl": {"Vzz_1e21_V_per_m2": 14.3, "asymmetry": 0.0, "Vzz_axis": "along ⟨100⟩ (along its bonds to Cu and In)", "isotope": "35Cl", "quadrupole_coupling_size_MHz": 28.2, "highest_NQR_line_MHz": 14.1}}}, "ground_state": {"method": "r²SCAN+rVV10", "program": "dft", "energy_above_hull_meV_per_atom": 13, "magnetic_order": "none"}, "notes_on_the_results": {"notes": ["Among the atoms of Cl, Vzz lies along 3 different directions.", "By Löwdin's projections, Cl's p orbital along the axis of Vzz holds 1.70 electrons, and the two across it 1.94 each on average. These counts move charge from anions to cations, so they compare only between sites with like neighbours, and to about 0.03 electron. In our tests such counts followed large changes of a gradient, but not always those of about 10%."]}, "run_times": {"this_property": ["r²SCAN+rVV10 single point with electric field gradients (10 atoms, 6×6×6 k-mesh): 12 s on 4 vCPUs (Intel Xeon).", "r²SCAN+rVV10 single point (10 atoms, 6×6×6 k-mesh): 12 s on 4 vCPUs (Intel Xeon).", "Together these used 96 vCPU-seconds."]}}